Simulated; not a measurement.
{"formula": "LaAu", "space_group": "Cmcm", "property": "surface energy and work function", "of": {"face": "(0 0 1)", "termination": "LaAu, with LaAu at 2.41 Å beneath it as cut"}, "method": {"name": "r²SCAN on a slab", "program": "dft", "known_error": "In our r²SCAN tests, work functions were 0.2 eV too low on average and up to 0.7 (37 faces of 16 crystals), and five elements' mean surface energies within 21% of measurement; compounds' are untested."}, "notes": ["The surface stress is rough: in our test on one face of a metal, it went from 0.8 to 1.9 N/m with the mesh and the thickness.", "The cut breaks 17.4 La–Au (3.17 Å), 4.3 Au–Au (3.14 Å) and 4.3 La–La (3.94 Å) bonds per nm², for the two new faces together.", "The slab is bare and stoichiometric. A learned potential (PET-OMat) chose its cut and starting positions, from which r²SCAN relaxed it. A reconstruction may have been missed, and no other thickness was tried.", "The values leave out spin–orbit coupling."], "structure": {"cell": {"a": 3.992, "b": 11.548, "c": 4.811}, "sites": [["La", "4c", 0, 0.1349, 0.25], ["Au", "4c", 0, 0.4127, 0.25]], "relaxed_in": "r²SCAN", "starting_structure": "a calculated one from the Materials Project", "slab": {"atoms": 12, "thickness_A": 14.4, "surface_cell": {"a": 3.99, "b": 6.11, "gamma": 109.1}}}, "values": {"surface_energy_J_per_m2": 0.98, "work_function_eV": 2.99, "tensile_surface_stress_averaged_over_directions_N_per_m": 1.0, "outer_atoms_move_out_from_slab_middle_A": {"La": -0.07, "Au": -0.14}}, "ground_state": {"method": "r²SCAN", "program": "dft", "energy_above_hull_meV_per_atom": 0, "magnetic_order": "none"}, "run_times": {"this_property": ["The learned potential PET-OMat, first guess at the structure, which DFT may not use (4 atoms): 10 s on 4 vCPUs (AMD EPYC).", "The learned potential PET-OMat, screening and relaxations of candidate slabs, 3 runs (at most 112 atoms): from 27 s (1 face) to 97 s (13 faces) on 16 vCPUs (AMD EPYC), summing to 2.5 min.", "r²SCAN relaxation in a fixed cell, 4 runs (cell with vacuum, 4 steps): from 17 s (12 atoms, 80 k-points) to 26 s (16 atoms, 48 k-points) on 16 vCPUs (AMD EPYC), summing to 87 s.", "r²SCAN single point, 5 runs: from 13 s (4 atoms, 14×14×14 k-mesh) to 31 s (16 atoms, 108 k-points, cell with vacuum) on 16 vCPUs (AMD EPYC), summing to 2.0 min.", "r²SCAN single point, 2 runs (4 atoms): 35 s (1,944 k-points) and 47 s (2,016 k-points) on 4 vCPUs (AMD EPYC).", "Together these used 1.7 vCPU-hours.", "These runs were for 4 cuts of its faces together."]}}